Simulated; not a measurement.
{"material": "amorphous Al₀.₆Y₀.₄O₁.₅ on 3C-SiC", "family": "amorphous insulators on silicon, germanium and other cubic channels", "design": {"channel": "3C-SiC", "host": "Al", "guest": "Y", "share": 0.4, "nitrogen": 0}, "what": "one cell of amorphous Al₀.₆Y₀.₄O₁.₅", "formula": "Al26Y18O66", "method": "Quenched from the melt with the learned potential PET-MAD, which also gave the vibrations, and relaxed with its cell in r²SCAN (our DFT code). The gap with vibrations is from one snapshot, so its difference from the gap at rest is noisy. A gap is at Γ. It passes over one filled level for every 20 anions, and up to as many empty ones that are spread over fewer than ten atoms. The optical permittivity is from r²SCAN in VASP.", "check_against_measurements": {"summary": "This method failed its check, against internal photoemission from one group on 12 channels and photoemission from seven groups on silicon. Between channels, a change in the insulator's conduction edge over the channel's valence edge was 0.68 eV off (root mean square), where 0.5 was allowed and predicting no change gives 0.70. A change of insulator was 0.69 eV off for electrons, against 0.64, and 0.87 for holes, against 0.92. Without silica, both were about twice as far off as predicting no change. Against internal photoemission, the conduction edges of insulators other than silica lay 0.5 eV too low on silicon, on average, and 0.5 eV too high on germanium. Barriers for holes were 0.7 eV too high on average, and Al₂O₃'s and HfO₂'s on silicon 0.9 to 2.3 eV too high. Nine of the alloy channels weren't compared, SiGe among them. The channel's gap, which the barrier for electrons subtracts, is unchecked, as are the density, the permittivity and the bonds.", "properties": {}}, "caveats": ["By our own rule, a cell is partly crystallised if its cations' strongest Bragg peak is over half a perfect crystal's. Glassy ones have 0.15 to 0.4 of it, and some lie between.", "The hybrid's gaps of these glasses can miss those of real films by about 2 eV either way. Silica's is 9.9 eV against a measured 8.9 (Afanas'ev and Stesmans, 2000)."], "quench_ps": 13.8, "partly_crystallised": false, "density_g_cm3": 3.775, "optical_permittivity_zz": 3.09, "gap_ev": {"r2scan": 4.247, "hse06": 5.28, "dielectric_dependent_pbe0": 6.718, "dielectric_dependent_pbe0_with_vibrations": 6.504}, "cations": {"Al": {"anions_around": 4.038, "median_bond_angstrom": 1.763}, "Y": {"anions_around": 6.167, "median_bond_angstrom": 2.292}}, "largest_force_left_ev_angstrom": 0.062, "structure_from_learned_potential": {"lattice_angstrom": [[11.363, 0.0, 0.0], [0.0, 11.363, 0.0], [0.0, 0.0, 11.363]], "sites_fractional": [["O", 0.7525, 0.1115, 0.2846], ["Al", 0.6975, 0.3602, 0.409], ["O", 0.5986, 0.561, 0.7443], ["O", 0.7031, 0.412, 0.8883], ["Al", 0.0932, 0.79, 0.0108], ["O", 0.8708, 0.5828, 0.8719], ["Al", 0.8305, 0.7227, 0.5005], ["O", 0.0857, 0.2411, 0.5592], ["O", 0.398, 0.4172, 0.6371], ["Al", 0.3242, 0.9181, 0.4784], ["O", 0.2453, 0.0517, 0.4708], ["Y", 0.9558, 0.7458, 0.229], ["O", 0.7786, 0.2674, 0.4984], ["Y", 0.3045, 0.2791, 0.0295], ["O", 0.1443, 0.7802, 0.1558], ["O", 0.9689, 0.8038, 0.8005], ["O", 0.8487, 0.2177, 0.7922], ["Y", 0.3637, 0.0151, 0.2099], ["Al", 0.2747, 0.5829, 0.9689], ["O", 0.2261, 0.4126, 0.426], ["O", 0.1829, 0.0814, 0.1904], ["Al", 0.0603, 0.1125, 0.2937], ["Al", 0.591, 0.3275, 0.9511], ["O", 0.4442, 0.3389, 0.9044], ["Y", 0.247, 0.5063, 0.2361], ["O", 0.6563, 0.1878, 0.9371], ["O", 0.7359, 0.9831, 0.0826], ["O", 0.3519, 0.6179, 0.0992], ["Al", 0.8711, 0.6921, 0.7657], ["Al", 0.7078, 0.1585, 0.7922], ["O", 0.9403, 0.4101, 0.6858], ["O", 0.9477, 0.0748, 0.4206], ["Y", 0.5605, 0.6397, 0.4468], ["O", 0.5109, 0.804, 0.7974], ["O", 0.2113, 0.4496, 0.0274], ["Y", 0.5567, 0.0262, 0.9702], ["O", 0.4628, 0.1605, 0.1051], ["Y", 0.096, 0.8223, 0.6568], ["O", 0.3268, 0.8681, 0.327], ["Al", 0.9854, 0.5245, 0.5971], ["O", 0.1737, 0.1595, 0.9649], ["Al", 0.4482, 0.5341, 0.7188], ["Al", 0.1753, 0.1184, 0.5885], ["O", 0.971, 0.0575, 0.1777], ["O", 0.8252, 0.2493, 0.0945], ["O", 0.7958, 0.4097, 0.2971], ["O", 0.3665, 0.3431, 0.2155], ["Y", 0.5118, 0.7115, 0.1178], ["Al", 0.6145, 0.6927, 0.8257], ["O", 0.9367, 0.7809, 0.0425], ["O", 0.1044, 0.6135, 0.6279], ["O", 0.6849, 0.7623, 0.5295], ["O", 0.5742, 0.3038, 0.3345], ["Al", 0.7485, 0.5423, 0.955], ["Y", 0.4282, 0.2363, 0.7243], ["O", 0.6354, 0.6497, 0.9738], ["O", 0.5076, 0.042, 0.3288], ["O", 0.4082, 0.5491, 0.3814], ["O", 0.8173, 0.5022, 0.0841], ["O", 0.1392, 0.6558, 0.9487], ["O", 0.8308, 0.8655, 0.3275], ["O", 0.7005, 0.0052, 0.8034], ["Y", 0.6326, 0.8982, 0.6511], ["Al", 0.943, 0.922, 0.4183], ["O", 0.4887, 0.9005, 0.1046], ["O", 0.4222, 0.0751, 0.8468], ["Al", 0.5274, 0.0725, 0.4776], ["Al", 0.0936, 0.334, 0.4382], ["Al", 0.8249, 0.0987, 0.1477], ["O", 0.0666, 0.8723, 0.3463], ["O", 0.0186, 0.5347, 0.2073], ["O", 0.3637, 0.6046, 0.8377], ["O", 0.6242, 0.2545, 0.7096], ["O", 0.4649, 0.9423, 0.5476], ["O", 0.1849, 0.651, 0.3453], ["Al", 0.8806, 0.2363, 0.9481], ["Y", 0.7394, 0.4061, 0.682], ["Al", 0.7958, 0.1289, 0.4338], ["Y", 0.0365, 0.2619, 0.7491], ["O", 0.2445, 0.801, 0.5347], ["O", 0.9928, 0.339, 0.9294], ["O", 0.4171, 0.6604, 0.6247], ["Y", 0.0101, 0.5106, 0.0077], ["O", 0.7398, 0.7725, 0.7854], ["O", 0.9922, 0.4538, 0.4565], ["O", 0.9257, 0.838, 0.5453], ["O", 0.8691, 0.6375, 0.3759], ["O", 0.4566, 0.1947, 0.5343], ["Al", 0.923, 0.5006, 0.3258], ["Al", 0.0807, 0.0669, 0.0561], ["Al", 0.3729, 0.7469, 0.7527], ["Y", 0.8618, 0.9152, 0.9196], ["O", 0.9358, 0.0905, 0.9666], ["O", 0.6822, 0.0393, 0.5065], ["O", 0.1149, 0.937, 0.973], ["O", 0.2401, 0.1892, 0.7164], ["O", 0.8625, 0.6222, 0.6228], ["O", 0.6443, 0.4715, 0.5014], ["Al", 0.7595, 0.3775, 0.1502], ["Al", 0.1933, 0.7965, 0.3011], ["O", 0.1016, 0.0175, 0.6823], ["O", 0.6081, 0.3625, 0.1064], ["Al", 0.5084, 0.2809, 0.1978], ["Y", 0.6584, 0.9287, 0.268], ["Y", 0.2571, 0.6041, 0.5126], ["Y", 0.4135, 0.3602, 0.4437], ["O", 0.2559, 0.8358, 0.7794], ["Y", 0.2357, 0.0218, 0.8343], ["O", 0.0651, 0.263, 0.3087], ["O", 0.5964, 0.7358, 0.2808]]}, "structure_after_r2scan": {"lattice_angstrom": [[11.236, 0.108, 0.172], [0.108, 11.587, -0.201], [0.172, -0.201, 11.352]], "sites_fractional": [["O", 0.7472, 0.1143, 0.2863], ["Al", 0.6966, 0.358, 0.4027], ["O", 0.6009, 0.5659, 0.7396], ["O", 0.6976, 0.4166, 0.8811], ["Al", 0.0939, 0.7878, 0.0135], ["O", 0.875, 0.5846, 0.8729], ["Al", 0.8258, 0.7223, 0.5102], ["O", 0.0967, 0.2404, 0.5485], ["O", 0.4034, 0.4155, 0.6448], ["Al", 0.3304, 0.9126, 0.4751], ["O", 0.2575, 0.0474, 0.4687], ["Y", 0.9533, 0.7432, 0.2306], ["O", 0.775, 0.2698, 0.4939], ["Y", 0.3039, 0.2782, 0.0304], ["O", 0.1414, 0.7768, 0.1585], ["O", 0.9731, 0.8031, 0.801], ["O", 0.8596, 0.2084, 0.7995], ["Y", 0.3626, 0.0176, 0.2188], ["Al", 0.2768, 0.5814, 0.9709], ["O", 0.2261, 0.4151, 0.4251], ["O", 0.1766, 0.0649, 0.2075], ["Al", 0.0494, 0.1135, 0.2987], ["Al", 0.5916, 0.3312, 0.9481], ["O", 0.4432, 0.3379, 0.9069], ["Y", 0.2526, 0.5079, 0.2336], ["O", 0.651, 0.1909, 0.937], ["O", 0.7351, 0.9915, 0.0787], ["O", 0.3533, 0.6176, 0.0996], ["Al", 0.8749, 0.6928, 0.7713], ["Al", 0.7143, 0.1588, 0.7954], ["O", 0.9326, 0.4129, 0.6782], ["O", 0.9422, 0.0724, 0.423], ["Y", 0.5681, 0.6377, 0.4343], ["O", 0.5085, 0.8042, 0.7978], ["O", 0.2141, 0.4515, 0.0277], ["Y", 0.5546, 0.0324, 0.9697], ["O", 0.4612, 0.1587, 0.1105], ["Y", 0.0934, 0.8298, 0.6506], ["O", 0.3306, 0.8618, 0.3213], ["Al", 0.9815, 0.5267, 0.5946], ["O", 0.1841, 0.1465, 0.9857], ["Al", 0.4499, 0.5388, 0.7162], ["Al", 0.1837, 0.1187, 0.5859], ["O", 0.9659, 0.0591, 0.1801], ["O", 0.8298, 0.2471, 0.0905], ["O", 0.794, 0.4118, 0.2919], ["O", 0.3642, 0.3451, 0.2111], ["Y", 0.5067, 0.7193, 0.1156], ["Al", 0.6149, 0.6956, 0.8247], ["O", 0.9351, 0.7881, 0.0465], ["O", 0.0993, 0.6156, 0.6248], ["O", 0.676, 0.7584, 0.5349], ["O", 0.5716, 0.3036, 0.3316], ["Al", 0.7479, 0.5419, 0.9509], ["Y", 0.4291, 0.2374, 0.7274], ["O", 0.6337, 0.651, 0.9714], ["O", 0.5081, 0.0365, 0.3346], ["O", 0.4125, 0.5464, 0.3823], ["O", 0.8158, 0.4969, 0.0765], ["O", 0.1387, 0.6517, 0.9514], ["O", 0.8272, 0.8693, 0.324], ["O", 0.7043, 0.0078, 0.8043], ["Y", 0.6314, 0.9006, 0.6551], ["Al", 0.9337, 0.9211, 0.4215], ["O", 0.4933, 0.9061, 0.105], ["O", 0.4209, 0.0769, 0.8435], ["Al", 0.5249, 0.0703, 0.4831], ["Al", 0.0944, 0.3357, 0.4326], ["Al", 0.8214, 0.1027, 0.1481], ["O", 0.0619, 0.8615, 0.358], ["O", 0.0134, 0.5376, 0.2056], ["O", 0.365, 0.6093, 0.8397], ["O", 0.6299, 0.25, 0.7116], ["O", 0.4658, 0.9426, 0.5508], ["O", 0.1874, 0.6512, 0.3433], ["Al", 0.9051, 0.2254, 0.9505], ["Y", 0.7291, 0.4061, 0.6739], ["Al", 0.7887, 0.129, 0.4351], ["Y", 0.0338, 0.2706, 0.7356], ["O", 0.2472, 0.8007, 0.5288], ["O", 0.0075, 0.334, 0.9254], ["O", 0.4132, 0.658, 0.6254], ["Y", 0.0126, 0.5079, 0.0062], ["O", 0.7415, 0.7752, 0.7919], ["O", 0.989, 0.4552, 0.4523], ["O", 0.9105, 0.844, 0.55], ["O", 0.8595, 0.6384, 0.3799], ["O", 0.4546, 0.1967, 0.536], ["Al", 0.9184, 0.5033, 0.3256], ["Al", 0.0872, 0.0546, 0.067], ["Al", 0.3704, 0.7473, 0.7546], ["Y", 0.8611, 0.917, 0.9212], ["O", 0.9504, 0.0813, 0.9669], ["O", 0.681, 0.042, 0.512], ["O", 0.1298, 0.9285, 0.9795], ["O", 0.2367, 0.1921, 0.7192], ["O", 0.8604, 0.626, 0.6263], ["O", 0.6401, 0.4691, 0.4982], ["Al", 0.7604, 0.3773, 0.1441], ["Al", 0.1935, 0.7939, 0.3019], ["O", 0.1057, 0.02, 0.6752], ["O", 0.6081, 0.3626, 0.105], ["Al", 0.5077, 0.2825, 0.195], ["Y", 0.6573, 0.9292, 0.2589], ["Y", 0.2572, 0.6084, 0.5093], ["Y", 0.4151, 0.3634, 0.4508], ["O", 0.2518, 0.8391, 0.7729], ["Y", 0.2337, 0.0234, 0.8332], ["O", 0.0583, 0.2616, 0.3064], ["O", 0.5977, 0.7381, 0.2736]]}, "run_times": ["r²SCAN and HSE06 on the channel's crystal in our DFT code (8 atoms): 9 s on 16 vCPUs (AMD EPYC).", "melt, quench and vibrations of the glass with PET-MAD, 6 runs (110 atoms): 780 to 2,327 s each on 4 vCPUs (AMD EPYC, Intel Xeon).", "r²SCAN relaxation of the glass in our DFT code, 6 runs (110 atoms): 88 to 298 s each on 16 vCPUs (AMD EPYC, Intel Xeon).", "levels of the glass in our DFT code, once with HSE06 and twice with dielectric-dependent PBE0, 6 runs (110 atoms): 151 to 569 s each on 16 vCPUs (AMD EPYC).", "melt and quench of the insulator on the channel with PET-MAD, 10 runs (240 atoms): 718 to 1,574 s each on 16 vCPUs (AMD EPYC, Intel Xeon).", "r²SCAN relaxation of the stack in our DFT code, 10 runs (240 atoms): 72 to 208 s each on 16 vCPUs (AMD EPYC, Intel Xeon)."]}